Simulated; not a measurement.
{"formula": "BiVO2(SeO3)2", "space_group": "P2_1/c", "property": "an insulator's quasiparticle gap, as photoemission measures it", "method": {"name": "G₀W₀, starting from the crystal as relaxed in r²SCAN", "program": "dft", "settings": {"start": "HSE06"}, "as_run": ["G₀W₀ from HSE06, by the DFT code, on the structure that r²SCAN relaxed in the DFT code, with the screening's full dependence on frequency and without spin–orbit coupling or phonons."], "by_quantity": ["band gap, least direct gap: G₀W₀ from HSE06"], "in_general": "One step of many-body perturbation theory corrects a starting functional's band edges for screened exchange and correlation. Excitons, phonons and spin–orbit coupling, which usually lower absorption edges, are left out. Started from r²SCAN it averaged 0.1 eV above 24 simple solids' measured gaps, and started from HSE06 0.3, scattering by 0.2. Those tests extrapolated the basis, where this calculation takes the DFT code's correction for it, and their errors needn't hold where compact d or f levels form a band edge. The DFT code calculates the quasiparticle levels. Our own scripts extrapolate them in k-points, apply the DFT code's correction for the incomplete basis, interpolate the corrections onto the crystal's denser bands, and for heavy atoms may estimate spin–orbit coupling from its effect in r²SCAN."}, "notes": ["G₀W₀ from HSE06, by the DFT code, on the structure that r²SCAN relaxed in the DFT code, with the screening's full dependence on frequency and without spin–orbit coupling or phonons."], "caution": "Some of these results are doubtful; see the notes after them.", "values": {"band_gap_by_G₀W₀_from_HSE06_in_eV": 4.16, "least_direct_gap_by_G₀W₀_from_HSE06_in_eV": 4.38, "excess_of_the_least_direct_gap_over_the_band_gap_by_G₀W₀_from_HSE06_in_eV": 0.22}, "structure": {"cell": {"a": 6.836, "b": 7.13, "c": 27.323, "beta": 90.32}, "sites": [["Bi", "4e", 0.0726, 0.234, 0.2876], ["Bi", "4e", 0.3831, 0.7288, 0.3197], ["V", "4e", 0.3692, 0.0387, 0.5565], ["V", "4e", 0.394, 0.5216, 0.5583], ["Se", "4e", 0.0193, 0.2497, 0.4244], ["Se", "4e", 0.111, 0.2336, 0.1686], ["Se", "4e", 0.2096, 0.7488, 0.9565], ["Se", "4e", 0.4577, 0.7343, 0.1824], ["O", "4e", 0.0111, 0.5911, 0.8015], ["O", "4e", 0.0269, 0.564, 0.3033], ["O", "4e", 0.0424, 0.7373, 0.1352], ["O", "4e", 0.1065, 0.5617, 0.0522], ["O", "4e", 0.1122, 0.5586, 0.5561], ["O", "4e", 0.2006, 0.7443, 0.396], ["O", "4e", 0.3062, 0.2471, 0.0375], ["O", "4e", 0.3081, 0.2213, 0.2077], ["O", "4e", 0.3076, 0.7314, 0.2319], ["O", "4e", 0.3617, 0.5606, 0.4712], ["O", "4e", 0.3642, 0.558, 0.968], ["O", "4e", 0.3721, 0.0622, 0.3055], ["O", "4e", 0.373, 0.0947, 0.803], ["O", "4e", 0.4075, 0.0698, 0.6145], ["O", "4e", 0.4318, 0.0432, 0.1148], ["O", "4e", 0.4374, 0.7515, 0.5585]], "relaxed_in": "r²SCAN", "starting_structure": "a measured one from the Crystallography Open Database"}, "notes_on_the_results": {"notes": ["Band gap by G₀W₀: 4.16 eV, indirect, from the zone-boundary point k = (0.5, 0.5, 0) to Γ. The least direct gap is 4.38 eV, at the zone-boundary point k = (0.5, 0, 0). Here k is in the reciprocal axes of the conventional cell.", "In HSE06, G₀W₀'s two edge states lie 3.48 eV apart. With bare exact exchange in place of HSE06's exchange and correlation they would lie 12.8 eV apart, so screening takes back 8.7 eV. The quasiparticles' weights Z are 0.79 at the top and 0.76 at the bottom.", "Convergence: 9 k-points, with the screening and the empty bands cut off at 100 eV, give an unconverged 4.44 eV between the final edge states. Extrapolating the mesh, from 4 and 9 points, changes that by −0.03 eV. The DFT code's own correction for the incomplete basis, taken from two further runs on 4 k-points, one without it and one with it and with the program's own choice of bands and screening cutoff, changes those states' separation by −0.24 eV. An edge lies between the mesh's points, where the correction is interpolated. The numerical error is about ±0.25 eV, mostly from the basis. That error's share from the basis isn't measured for this crystal, but is taken as 40% of the correction, and at least 0.25 eV.", "The compact d levels of V converge very slowly with the basis in GW, so where they form a band edge, the gap rests on the DFT code's correction for that basis, and may be off by a few tenths of an eV. But its accuracy isn't established for V, where the error may be larger. Spin–orbit coupling changes r²SCAN's gap by under 0.02 eV."], "on_the_method": {"caveats": ["The compact d levels of V converge very slowly with the basis in GW, so where they form a band edge, the gap rests on the DFT code's correction for that basis, and may be off by a few tenths of an eV. But its accuracy isn't established for V, where the error may be larger.", "An edge lies between the mesh's points, where the correction is interpolated. The numerical error is about ±0.25 eV, mostly from the basis. That error's share from the basis isn't measured for this crystal, but is taken as 40% of the correction, and at least 0.25 eV."], "uncertainty_of_the_calculation": {"band gap": "0.25 eV"}}}, "run_times": {"this_calculation": ["G₀W₀@HSE06 quasiparticle energies with their ground state, 2 runs (96 atoms, 3,456 bands, 100 eV screening cutoff): 7.3 min (4 k-points) and 7.6 min (9 k-points) on 60 vCPUs (AMD EPYC).", "G₀W₀@HSE06 quasiparticle energies without the basis correction, with their ground state (96 atoms, 4 k-points, 3,456 bands, 100 eV screening cutoff): 12 min on 60 vCPUs (Intel Xeon).", "G₀W₀@HSE06 quasiparticle energies with the basis correction, with their ground state (96 atoms, 4 k-points, 2,196 bands, 101 eV screening cutoff): 2.1 min on 60 vCPUs (Intel Xeon).", "r²SCAN single point with band energies, 2 runs (96 atoms, 12 k-points): 23 s (bands at 2 k-points) and 60 s (bands at 4 k-points) on 16 vCPUs.", "r²SCAN+SOC single point with band energies (96 atoms, 12 k-points, with a search for the band edges over many further k-points): 4.6 min on 16 vCPUs (AMD EPYC).", "Together these used 30 vCPU-hours."]}}